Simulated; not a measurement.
{"formula": "TaNb2Rh", "space_group": "Ama2", "property": "orbital make-up of the electronic states", "method": {"name": "r²SCAN, with Löwdin's projections of the states", "program": "our DFT code", "known_error": "In our tests on 61 crystals, our DFT code and VASP agreed within 0.05 eV on a centre and 1 point on a share nine times in ten, but another choice of orbitals often changes a share by 10 to 60% of itself, and typically moves a centre by 0.1 eV, or by 0.3 for an early metal's d and 0.7 for a metal's p."}, "notes": ["Our DFT code projects the states on free atoms' orbitals, made orthogonal by Löwdin's method, and our own script averages over energy, so counts and shares are approximate.", "A shell's centre is the mean energy of the middle 80% of its filled states, over all its element's atoms, and its marks are the means around their 10% and 90% points. Its count includes its share of the bonds, so a formally empty shell has one too.", "Energies are from the Fermi level, and states are counted down to −12 eV, or −17 for Ta 5d and Nb 4d. A shell may have gaps between its marks, so its centre is a mean and needn't be a level. Weight in a distant band can pull a mark far out, and the centre too.", "Densities of states are of both spins, and are converged to about 5%, except beside narrow peaks and in dips. Those at the Fermi level are averaged over about 0.1 eV, so beside a steep edge they take in its tail.", "The rest of the states lies in shells that aren't named, such as most elements' outer s, or in no orbital, as between the atoms. Most metals' empty p shells aren't projected on, so their neighbours' counts and shares take in part of that weight.", "These states are calculated without spin–orbit coupling, which would split Ta 5d."], "values": {"filled_shells": {"Ta 5d": {"electrons_per_atom": 3.9, "centre_eV": -2.35, "lower_mark_eV": -4.5, "upper_mark_eV": -0.7}, "Nb 4d": {"electrons_per_atom": 4.2, "centre_eV": -2.33, "lower_mark_eV": -4.5, "upper_mark_eV": -0.7}, "Rh 4d": {"electrons_per_atom": 8.1, "centre_eV": -3.31, "lower_mark_eV": -4.5, "upper_mark_eV": -1.5}}, "states_at_the_fermi_level_per_eV_per_atom": 0.48, "mean_states_per_eV_per_atom_in_ranges_from_the_fermi_level": {"−1.5 to 0 eV": 0.92, "−0.3 to 0 eV": 0.51, "0 to 0.3 eV": 0.7, "0 to 1.5 eV": 0.94}, "shares_at_the_fermi_level_percent": {"Nb 4d": 53, "Ta 5d": 20, "Rh 4d": 18, "the rest": 9}, "states_at_the_fermi_level_per_eV_per_atom_of_its_element": {"Ta 5d": 0.39, "Nb 4d": 0.51, "Rh 4d": 0.35}}, "structure": {"cell": {"a": 5.124, "b": 7.293, "c": 7.291}, "sites": [["Ta", "4b", 0.25, 0.1245, 0], ["Nb", "4a", 0, 0, 0.3745], ["Nb", "4b", 0.25, 0.375, 0.2504], ["Rh", "4b", 0.25, 0.252, 0.6249]], "relaxed_in": "r²SCAN", "starting_structure": "a calculated one from the Open Quantum Materials Database"}, "ground_state": {"method": "r²SCAN", "program": "our DFT code", "energy_above_hull_meV_per_atom": 0, "magnetic_order": "none"}, "notes_on_the_results": {"notes": ["Within 1.5 eV of the Fermi level the density of states, per eV and atom and averaged over about 0.1 eV, is highest (1.60) at +0.40 eV. It stays above half of that from +0.18 to +1.13 eV. Within 1.5 eV of the Fermi level it is lowest (0.45) at the upper end of that range."]}, "run_times": {"this_property": ["Our DFT code, r²SCAN single point with density of states (8 atoms, 7×7×7 k-mesh, 13×13×13 k-mesh for the density of states): 43 s on 16 vCPUs (AMD EPYC)."]}}